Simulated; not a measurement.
{"formula": "YCrO4", "space_group": "I4_1/amd", "property": "relaxed structure and ground state", "method": {"name": "rev-vdW-DF2", "program": "VASP 6.6.1", "in_general": "The crystal is relaxed with density functional theory in VASP, a plane-wave PAW code, using rev-vdW-DF2, a nonlocal van der Waals functional, with spin. DFT starts from a learned potential's guess (PET-MAD or PET-OMat) where that lies near the starting structure, and from the starting structure too where the guess goes far. A few collinear magnetic orders are tried wherever a moment survives, and the relaxation keeps the starting symmetry unless such an order lowers it. All this is at 0 K, for perfectly ordered crystals, without zero-point energy, spin–orbit coupling or a Hubbard U. VASP gives the energies, forces and stresses, and our own optimiser moves the atoms and the cell, with the stress corrected for the finite cutoff.", "caveats": ["This functional's exchange is a GGA's, which makes a magnetic insulator's gap far too narrow, or closes it. In our test rev-vdW-DF2 gave NiCl₂ 1.0 eV, where HSE06 gave 4.2.", "The ground state's runs didn't search the filling of the open d or f shell, so a state of lower energy, perhaps with a gap, may have been missed."]}, "notes": ["This functional's exchange is a GGA's, which makes a magnetic insulator's gap far too narrow, or closes it. In our test rev-vdW-DF2 gave NiCl₂ 1.0 eV, where HSE06 gave 4.2."], "structure": {"origin_choice": 2, "cell": {"a": 7.124, "c": 6.255}, "sites": [["Y", "4a", 0, 0.75, 0.125], ["Cr", "4b", 0, 0.25, 0.375], ["O", "16h", 0, 0.0664, 0.2012]], "relaxed_in": "rev-vdW-DF2", "starting_structure": "a measured one from the Crystallography Open Database", "before_relaxation": {"space_group": "I4_1/amd", "origin_choice": 2, "cell": {"a": 7.112, "c": 6.251}, "sites": [["Y", "4a", 0, 0.75, 0.125], ["Cr", "4b", 0, 0.25, 0.375], ["O", "16h", 0, 0.068, 0.207]]}}, "values": {"volume_Å3_per_atom": 13.23, "density_g_per_cm3": 4.29, "formation_energy_eV_per_atom": -2.793, "band_gap_eV": 0.0, "magnetic_order": "ferromagnetic", "net_spin_moment_μB_per_formula_unit": 1.0, "largest_atomic_spin_moment_μB": 0.74}, "measured": ["Measured at an unlisted temperature: a = 7.112 Å and c = 6.251 Å (Comptes Rendus Hebdomadaires des Seances de l'Academie des Sciences 259, 411, 1964; COD 1008143). The relaxed volume is 0.4% larger. In the measured cell, the relaxed fractional coordinates put every atom within 0.04 Å of its measured place."], "notes_on_the_results": {"notes": ["Relaxed YCrO₄: space group I4_1/amd, 12 atoms in the primitive cell, 13.23 Å³ per atom, 4.29 g/cm³", "Neighbours: Y has 8 O (4 at 2.30 and 4 at 2.42 Å) [distorted YO₈ triangular dodecahedron]. Cr has 4 O at 1.70 Å [CrO₄ tetrahedron, angles 101 to 114°]. O has 1 Cr at 1.70 Å and 2 Y at 2.30 and 2.42 Å. The shortest Y–Cr distance is 3.13 Å, Y–Y 3.89 Å and Cr–Cr 3.89 Å.", "Formation energy: −2.793 eV per atom, from hcp Y (space group P6_3/mmc), antiferromagnetic bcc Cr (space group Im-3m) and O₂ molecules.", "Magnetism: ferromagnetic, with a net moment of 1.00 μB per formula unit (μ₀M = 0.147 T). The moments within atomic spheres, whose radii are about 0.4 of each atom's shortest bond and so grow with it, are Cr 0.74 μB.", "This is the lowest state found from 17 collinear starts. On the structure relaxed from parallel spins, rougher runs with fewer k-points give the states these energies in meV per Cr, by the share of Cr–Cr pairs that are opposed: parallel, 0; half at 3.89 Å, half at 5.93 Å and all at 7.12 Å, +10.3; half at 3.89 Å, all at 5.93 Å and none at 7.12 Å, +16.5; 1/4 at 3.89 Å, half at 5.93 Å and half at 7.12 Å, +20; all at 3.89 Å, none at 5.93 Å and none at 7.12 Å, +32. With each relaxed and with the full k-points, the best other state lies 13.8 meV per Cr higher. The list leaves out further states, from +34 up.", "The Cr ions lie on a symmetry axis with their d level partly filled. Uniform strains that split it led to no clearly lower state, but no run started from a Jahn–Teller distortion that alternates from ion to ion. So rev-vdW-DF2 could have missed a gap that needs such a distortion, or an order of the orbitals or charges.", "Band gap (rev-vdW-DF2): none, so it is a metal. The density of states at the Fermi level, averaged over about 0.1 eV, is 0.77 per eV per atom. Its spin polarisation is 100%, in favour of the majority spin. It is a half-metal: the minority spin has a gap of 2.64 eV, with the Fermi level 2.51 eV above the gap's lower edge."]}, "run_times": {"this_calculation": ["VASP, rev-vdW-DF2 single point, 16 runs (12 atoms): from 55 s (3×3×3 k-mesh, spin-polarised, light settings) to 9.7 min (288 k-points, spin-polarised) on 16 vCPUs, summing to 45 min.", "VASP, rev-vdW-DF2 single point, 9 runs (spin-polarised): from 4.3 min (24 atoms, 64 k-points, light settings) to 27 min (48 atoms, 32 k-points, light settings) on 32 vCPUs, summing to 80 min.", "The learned potential PET-OMat, finite-difference Hessian to precondition DFT's relaxation, 4 runs: from 8 s (12 atoms) to 9 s (24 atoms) on 4 vCPUs, summing to 33 s.", "VASP, rev-vdW-DF2 relaxation, 3 runs (12 atoms, spin-polarised): from 9.5 min (5×5×5 k-mesh, 3 steps) to 30 min (5×5×5 k-mesh, 6 steps) on 16 vCPUs, summing to 50 min.", "VASP, rev-vdW-DF2 relaxation (24 atoms, 75 k-points, spin-polarised, 3 steps): 21 min on 32 vCPUs (AMD EPYC).", "VASP, rev-vdW-DF2 single point with band energies (12 atoms, 288 k-points, bands at 104 k-points, spin-polarised): 6.5 min on 16 vCPUs (AMD EPYC).", "Together these used 81 vCPU-hours."]}}